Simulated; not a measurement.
{"material": "amorphous SiO₂/largely crystalline HfO₂ with an oxide layer of 75% Mg and 25% Li", "family": "dipole layers between amorphous silica and largely crystalline hafnia", "design": {"dopant": "Mg", "codopant": "Li", "share": 25}, "added_cations_1e14_per_cm2": {"Li": 1.81, "Mg": 5.44}, "method": "Learned potentials made this structure. NEP89 quenched the two films, and PET-MAD relaxed them, and then, with every mass set to 25 u, melted the middle of the stack at 5000 K, held it at 3200 K for 4.5 ps, cooled it to 1400 K in 9 ps and then to 100 K, and relaxed it. r²SCAN at 500 eV (PAW, Γ point, dipole correction) then relaxed it for up to 12 steps, towards 0.12 eV/Å. Atoms tagged 0 stayed where the potentials put them, and those tagged 2 moved as one body. The undoped stacks' and crystalline oxides' values were calculated beforehand in the DFT code, with the same PAW files. A threshold shift is the vacuum step of a blank, which is the same stack with a layer of HfO₂, less this stack's.", "check_against_measurements": "This method missed its check: for six elements, differences between mean shifts were 0.32 V off, where 0.25 was allowed and predicting no change gives 0.44. That supports a large change's direction, and not its size. The other quantities are unchecked. No measured shift was compared for Li.", "limits": "There is no silicon channel, gate metal or fixed charge, and the layer was put at the interface by hand. The potentials have no explicit long-range electrostatics. PET-MAD's energies favour large dipoles more than r²SCAN's do, so it probably exaggerates differences between layers. The slab's free faces can set its gap. The melt's height is fixed by an assumed volume for each oxide, which the added thickness mostly repeats.", "note": "This is one small glass. Its step scatters from glass to glass by 0.6 to 1.2 V, depending on the layer, so only the mean of many is a prediction. A state's shares are as the DFT code divides it among the atoms, and another division would give other shares.", "zero_of_the_shifts": "The blank only adds HfO₂ to HfO₂, which should shift nothing, yet its vacuum step lies 0.26 ± 0.05 V from that of the stack with no layer, for an unknown cause. So the zero of these shifts is unsure by about that much, and those from the blank were mostly more negative than the measured ones.", "threshold_shift_of_all_cells_V": {"mean": -0.521, "standard_error": 0.086, "cells": 126, "mean_from_the_stack_with_no_layer": -0.262}, "r2SCAN": {"vacuum_step_hafnia_less_silica_eV": -1.077, "slab_gap_eV": 4.292, "highest_filled_state_shares": {"O": 0.93, "Si": 0.04, "Hf": 0.0, "Mg": 0.0, "Li": 0.03}, "lowest_empty_state_shares": {"O": 0.4, "Si": 0.0, "Hf": 0.59, "Mg": 0.01, "Li": 0.0}, "threshold_shift_V": 0.079, "largest_force_left_eV_per_angstrom": 0.103, "dopants": {"Li": {"effective_coordination_number": 2.42, "oxygen_bond_angstrom": 1.859, "share_of_its_oxygens_on_Si": 0.8, "share_of_its_oxygens_on_Hf": 0.4}, "Mg": {"effective_coordination_number": 4.3, "oxygen_bond_angstrom": 2.029, "share_of_its_oxygens_on_Si": 0.3, "share_of_its_oxygens_on_Hf": 0.83}}, "Si_O_Si_bridges": 41, "oxygens_on_one_Si": 14, "O_O_bonds": 0}, "structure_from_the_learned_potentials": {"cell_angstrom": [10.5, 10.5, 28.0], "elements": "O O Si Si Si Si O Si O O O Si O O O O O O O O Si Si Si Si O O O O O O O Si O O O O O O Si O Si O O O Si Si Si Si O O Si Si Si O O O Si O O O O O O Si Si Si O O O O O O Hf O O O Hf O Hf O O Hf Hf O Hf O O O O Hf O Hf Hf O O O O O O O O O O O O O O O O Hf O O Hf Hf O Hf O O O O Hf Hf Hf O Hf Hf Hf Hf O O O O O O Hf O O O O Hf Hf O O Hf Mg Mg O O Mg Mg O Li O Mg O O Li O Mg", "tags": "010000111110011101010010010000100010011011011011111011111011000100110000112111222221222122211122112221212111111212222112121212211211222112112121111111111111111", "positions_angstrom": [[1.488, 1.186, 6.966], [3.895, 1.405, 10.113], [5.208, 3.607, 6.31], [2.001, 6.512, 8.531], [0.108, 1.765, 7.66], [2.524, 10.424, 6.74], [9.547, 6.862, 14.891], [8.332, 1.706, 11.664], [2.342, 3.102, 11.667], [3.836, 1.242, 12.778], [7.354, 1.682, 12.946], [10.142, 4.735, 7.96], [2.964, 9.984, 8.259], [1.193, 8.06, 14.043], [4.432, 9.323, 10.118], [9.896, 1.326, 11.825], [0.076, 7.246, 5.166], [7.313, 5.717, 10.919], [6.92, 10.474, 6.178], [7.713, 8.735, 10.985], [5.449, 0.636, 6.512], [6.545, 5.991, 6.451], [5.736, 5.761, 11.474], [3.738, 6.014, 6.175], [5.057, 3.62, 7.926], [6.825, 3.651, 9.525], [7.717, 6.801, 5.695], [5.443, 2.107, 5.833], [2.614, 6.814, 5.342], [1.752, 9.341, 5.808], [2.597, 7.212, 9.926], [5.653, 4.68, 8.989], [9.348, 0.839, 7.151], [1.266, 7.563, 7.534], [9.964, 9.885, 10.081], [9.539, 5.99, 7.139], [3.376, 6.123, 7.76], [3.0, 8.525, 12.233], [10.496, 7.069, 13.574], [9.103, 8.836, 6.281], [3.73, 8.04, 10.852], [0.237, 1.726, 9.278], [10.342, 3.314, 7.18], [8.408, 3.385, 11.509], [8.013, 4.393, 10.273], [9.23, 7.217, 6.095], [2.935, 1.665, 11.458], [8.116, 8.264, 12.511], [5.671, 4.708, 12.708], [9.271, 4.604, 9.326], [0.279, 0.715, 10.578], [4.172, 0.146, 9.137], [2.771, 8.029, 13.757], [0.577, 5.59, 13.28], [2.196, 5.563, 19.151], [3.55, 6.621, 14.07], [8.474, 9.318, 18.102], [7.96, 9.428, 8.375], [1.754, 0.514, 11.148], [7.772, 0.797, 10.423], [6.523, 4.466, 5.884], [3.907, 4.44, 5.747], [3.986, 0.092, 5.992], [8.329, 9.8, 9.931], [1.427, 7.761, 5.918], [8.323, 10.082, 6.949], [4.807, 5.135, 10.241], [4.999, 7.202, 11.483], [5.176, 6.732, 5.984], [1.083, 5.178, 8.571], [6.45, 5.825, 8.102], [5.37, 0.556, 8.132], [7.528, 0.279, 14.981], [7.14, 8.539, 18.601], [7.469, 4.236, 21.012], [8.071, 10.131, 16.774], [2.434, 9.756, 16.934], [9.282, 5.632, 19.235], [7.47, 8.017, 22.39], [0.474, 6.77, 20.809], [3.97, 4.242, 21.021], [5.72, 5.353, 21.295], [3.968, 8.02, 22.396], [9.087, 10.485, 19.129], [5.72, 0.109, 21.303], [0.47, 4.241, 21.021], [9.219, 1.471, 22.783], [0.567, 3.298, 15.933], [2.219, 1.476, 22.791], [3.969, 2.772, 22.414], [5.72, 1.473, 22.781], [0.465, 6.662, 18.52], [7.591, 6.629, 18.687], [4.156, 3.413, 17.902], [2.22, 9.168, 22.827], [2.22, 3.921, 22.834], [8.42, 4.393, 14.705], [0.606, 0.174, 17.107], [9.216, 3.916, 22.832], [0.472, 9.495, 21.011], [3.962, 1.523, 20.828], [6.538, 7.923, 15.732], [2.218, 6.726, 22.774], [9.459, 7.998, 18.0], [7.468, 1.518, 20.826], [0.83, 5.609, 16.881], [7.803, 5.447, 17.02], [5.69, 5.852, 18.967], [5.678, 5.441, 15.374], [7.563, 6.344, 15.077], [3.358, 3.387, 15.214], [3.958, 6.771, 20.81], [0.42, 1.358, 18.696], [0.472, 8.018, 22.395], [5.722, 9.164, 22.822], [2.22, 0.114, 21.308], [7.47, 9.491, 21.004], [2.334, 0.256, 19.1], [6.879, 2.829, 17.237], [3.968, 9.496, 21.011], [3.706, 1.422, 14.839], [0.469, 2.771, 22.415], [3.966, 1.612, 18.696], [9.221, 6.721, 22.763], [3.696, 6.931, 18.695], [9.22, 5.352, 21.295], [2.219, 5.358, 21.299], [4.673, 7.334, 15.796], [8.876, 1.725, 15.315], [5.723, 3.918, 22.833], [5.638, 0.756, 14.77], [5.68, 0.741, 19.174], [5.718, 6.724, 22.761], [0.471, 1.523, 20.828], [7.47, 2.769, 22.411], [1.8, 2.724, 18.364], [9.33, 2.496, 18.254], [9.218, 9.162, 22.821], [3.706, 5.874, 16.974], [8.602, 3.358, 16.577], [9.221, 0.108, 21.304], [2.002, 0.498, 15.042], [7.468, 6.765, 20.807], [2.304, 4.105, 17.023], [0.016, 4.986, 15.08], [0.345, 1.391, 15.492], [7.266, 7.048, 13.157], [4.254, 8.419, 17.47], [7.451, 1.583, 18.784], [5.656, 4.476, 17.249], [3.416, 8.858, 15.042], [1.237, 4.417, 12.006], [9.672, 7.78, 12.382], [7.328, 3.685, 13.258], [3.782, 0.724, 16.876], [1.912, 8.071, 18.212], [5.636, 0.716, 12.739], [8.008, 9.548, 13.51], [4.27, 4.79, 14.117]]}, "structure_after_r2SCAN": {"cell_angstrom": [10.5, 10.5, 28.0], "elements": "O O Si Si Si Si O Si O O O Si O O O O O O O O Si Si Si Si O O O O O O O Si O O O O O O Si O Si O O O Si Si Si Si O O Si Si Si O O O Si O O O O O O Si Si Si O O O O O O Hf O O O Hf O Hf O O Hf Hf O Hf O O O O Hf O Hf Hf O O O O O O O O O O O O O O O O Hf O O Hf Hf O Hf O O O O Hf Hf Hf O Hf Hf Hf Hf O O O O O O Hf O O O O Hf Hf O O Hf Mg Mg O O Mg Mg O Li O Mg O O Li O Mg", "tags": "010000111110011101010010010000100010011011011011111011111011000100110000112111222221222122211122112221212111111212222112121212211211222112112121111111111111111", "positions_angstrom": [[1.488, 1.186, 6.966], [3.86, 1.432, 10.056], [5.208, 3.607, 6.31], [2.001, 6.512, 8.531], [0.108, 1.765, 7.66], [2.524, 10.424, 6.74], [9.36, 6.857, 14.713], [8.28, 1.713, 11.594], [2.224, 3.178, 11.426], [3.708, 1.385, 12.682], [7.222, 1.65, 12.81], [10.142, 4.735, 7.96], [2.964, 9.984, 8.259], [1.019, 8.087, 13.897], [4.429, 9.344, 10.118], [9.83, 1.309, 11.827], [0.076, 7.246, 5.166], [7.317, 5.732, 10.881], [6.92, 10.474, 6.178], [7.569, 8.787, 10.911], [5.449, 0.636, 6.512], [6.545, 5.991, 6.451], [5.752, 5.829, 11.476], [3.738, 6.014, 6.175], [5.057, 3.62, 7.926], [6.825, 3.646, 9.516], [7.717, 6.801, 5.695], [5.443, 2.107, 5.833], [2.614, 6.814, 5.342], [1.752, 9.341, 5.808], [2.574, 7.221, 9.913], [5.653, 4.68, 8.989], [9.348, 0.839, 7.151], [1.266, 7.563, 7.534], [9.922, 9.869, 10.099], [9.539, 5.99, 7.139], [3.376, 6.123, 7.76], [2.911, 8.578, 12.156], [10.342, 7.073, 13.427], [9.103, 8.836, 6.281], [3.696, 8.067, 10.825], [0.183, 1.725, 9.276], [10.342, 3.314, 7.18], [8.384, 3.386, 11.494], [8.007, 4.401, 10.259], [9.23, 7.217, 6.095], [2.842, 1.743, 11.336], [7.968, 8.266, 12.41], [5.613, 4.721, 12.661], [9.275, 4.596, 9.324], [0.221, 0.713, 10.571], [4.172, 0.146, 9.137], [2.603, 8.049, 13.648], [0.446, 5.611, 13.115], [1.931, 5.549, 18.954], [3.374, 6.635, 13.938], [8.25, 9.324, 17.914], [7.96, 9.428, 8.375], [1.708, 0.537, 11.102], [7.77, 0.844, 10.317], [6.523, 4.466, 5.884], [3.907, 4.44, 5.747], [3.986, 0.092, 5.992], [8.294, 9.821, 9.908], [1.427, 7.761, 5.918], [8.323, 10.082, 6.949], [4.829, 5.175, 10.234], [4.946, 7.234, 11.465], [5.176, 6.732, 5.984], [1.083, 5.178, 8.571], [6.45, 5.825, 8.102], [5.37, 0.556, 8.132], [7.343, 0.311, 14.823], [6.917, 8.559, 18.423], [7.213, 4.236, 20.814], [7.856, 10.165, 16.609], [2.196, 9.762, 16.784], [9.031, 5.64, 19.043], [7.214, 8.017, 22.193], [0.218, 6.771, 20.612], [3.713, 4.242, 20.824], [5.464, 5.353, 21.097], [3.711, 8.02, 22.199], [8.856, 10.485, 18.944], [5.464, 0.109, 21.106], [0.213, 4.241, 20.823], [8.963, 1.472, 22.586], [0.386, 3.284, 15.769], [1.962, 1.476, 22.593], [3.713, 2.772, 22.217], [5.463, 1.474, 22.583], [0.208, 6.652, 18.317], [7.337, 6.648, 18.505], [3.933, 3.417, 17.75], [1.963, 9.169, 22.63], [1.963, 3.921, 22.636], [8.269, 4.407, 14.562], [0.371, 0.19, 16.905], [8.96, 3.917, 22.635], [0.216, 9.495, 20.813], [3.706, 1.523, 20.63], [6.367, 7.904, 15.627], [1.962, 6.726, 22.577], [9.233, 8.012, 17.797], [7.212, 1.519, 20.628], [0.585, 5.606, 16.686], [7.62, 5.443, 16.857], [5.454, 5.842, 18.768], [5.488, 5.456, 15.257], [7.38, 6.342, 14.939], [3.178, 3.408, 15.08], [3.701, 6.771, 20.613], [0.185, 1.357, 18.502], [0.215, 8.019, 22.198], [5.465, 9.164, 22.625], [1.963, 0.114, 21.111], [7.213, 9.491, 20.807], [2.087, 0.235, 18.901], [6.661, 2.835, 17.038], [3.711, 9.496, 20.813], [3.514, 1.445, 14.726], [0.213, 2.772, 22.218], [3.721, 1.617, 18.518], [8.964, 6.722, 22.565], [3.434, 6.927, 18.511], [8.963, 5.352, 21.097], [1.963, 5.359, 21.102], [4.491, 7.348, 15.674], [8.669, 1.771, 15.161], [5.466, 3.918, 22.636], [5.459, 0.782, 14.621], [5.434, 0.746, 18.979], [5.461, 6.724, 22.564], [0.215, 1.524, 20.631], [7.213, 2.77, 22.214], [1.58, 2.712, 18.199], [9.102, 2.512, 18.108], [8.962, 9.162, 22.623], [3.467, 5.881, 16.796], [8.401, 3.397, 16.453], [8.965, 0.108, 21.106], [1.815, 0.511, 14.859], [7.211, 6.765, 20.609], [2.075, 4.113, 16.87], [-0.182, 4.947, 14.867], [0.14, 1.397, 15.276], [7.056, 7.059, 13.006], [4.058, 8.41, 17.346], [7.206, 1.564, 18.578], [5.424, 4.464, 17.086], [3.23, 8.871, 14.936], [1.144, 4.514, 11.778], [9.504, 7.748, 12.227], [7.191, 3.626, 13.182], [3.566, 0.712, 16.719], [1.668, 8.059, 18.008], [5.466, 0.819, 12.627], [7.906, 9.522, 13.437], [4.107, 4.803, 13.984]]}, "run_times": ["melt and quench of 2 cells with the learned potential PET-MAD, 64 runs (159 atoms): 2,486 to 4,878 s each on 4 vCPUs (AMD EPYC, Intel Xeon).", "r²SCAN relaxation, 127 runs (159 atoms): 87 to 1,360 s each on 16 vCPUs (AMD EPYC, Intel Xeon).", "HSE06 single point, 4 runs (159 atoms): 569 to 758 s each on 16 vCPUs (Intel Xeon)."]}